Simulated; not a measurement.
{"formula": "CsRb3Hg2Pb2", "space_group": "Pm", "property": "spin–orbit splittings at the band edges", "method": {"name": "r²SCAN with spin–orbit coupling", "program": "dft", "known_error": "In our tests on 11 semiconductors with no atom heavier than tellurium, r²SCAN's split-off energies were typically 5% under the measured ones (in Carrier and Wei, arXiv:cond-mat/0403409), while its gaps are usually too narrow, and its spin splittings have had only one test against measurement (Sakano et al., arXiv:1205.3005)."}, "notes": ["The bands, and so the gap, were made self-consistent with spin–orbit coupling, with no atom moved.", "Coordinates of k are in the reciprocal axes of the conventional cell.", "The remaining notes are on the crystal's structure and ground state.", "Without spin–orbit coupling, the gap in r²SCAN of a compound of Pb, Bi or Po can be far wider than the real one, as it is in PbTe and Bi₂Te₃."], "values": {"r²SCAN_gap_without_the_coupling_eV": 0.41, "r²SCAN_gap_with_the_coupling_eV": 0.41, "valence_top_at": "near k = (0.12, 0.38, 0.25)", "conduction_bottom_at": "near k = (0, 0.08, 0)", "valence_spin_splitting_meV": 20, "conduction_spin_splitting_meV": 110, "conduction_spin_splitting_coefficient_α_eV_Å": 1.1}, "structure": {"cell": {"a": 7.101, "b": 7.13, "c": 7.357, "beta": 107.82}, "sites": [["Cs", "1a", 0, 0, 0], ["Rb", "1a", 0.3387, 0, 0.6661], ["Rb", "1b", 0.0308, 0.5, 0.3273], ["Rb", "1b", 0.6843, 0.5, 0.6567], ["Hg", "2c", 0.5206, 0.2505, 0.1592], ["Pb", "1a", 0.7642, 0, 0.4364], ["Pb", "1b", 0.2582, 0.5, 0.8953]], "relaxed_in": "r²SCAN", "starting_structure": "a calculated one from the Open Quantum Materials Database"}, "ground_state": {"method": "r²SCAN", "program": "dft", "energy_above_hull_meV_per_atom": 10, "magnetic_order": "none"}, "notes_on_the_results": {"notes": ["Without the coupling, neither edge is a threefold level that lies clear of the other bands, so no split-off energy is given.", "Spins at the valence edge: the band's two branches lie 20 meV apart. The edge is a valley away from the k-points at which time reversal makes them meet, so it has no linear coefficient. Of such points the band comes nearest to the edge at the zone-boundary point k = (0.5, 0, −0.5), 63 meV lower, near which its branches part by 2αk, with α of 0.14 eV Å along [0 1 0], 0.11 roughly along [2 0 1], and next to nothing at right angles to both.", "Spins at the conduction edge: the band's two branches lie 113 meV apart. The edge lies 0.073 Å⁻¹ from Γ, where time reversal makes them meet, and 48 meV lower than the band there. Near Γ they part by 2αk, with a linear coefficient α of 1.11 eV Å along [0 1 0], 0.24 along [1 0 −3], and next to nothing at right angles to both. The spins keep mostly to one axis, roughly along [3 0 −1]. Their component along it makes up 96% of their squared length, with each direction of k weighted by its splitting squared. Rashba's pattern makes up 64% of the spins' squared length, with the same weights."]}, "run_times": {"this_property": ["r²SCAN+SOC single point with band energies (8 atoms, 40 k-points, with a search for the band edges over many further k-points): 52 s on 16 vCPUs (Intel Xeon)."]}}